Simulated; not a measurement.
{"formula": "C2H2F3KO4S", "space_group": "P2_1/c", "property": "spin–orbit splittings at the band edges", "method": {"name": "r²SCAN with spin–orbit coupling", "program": "dft", "known_error": "In our tests on 11 semiconductors with no atom heavier than tellurium, r²SCAN's split-off energies were typically 5% under the measured ones (in Carrier and Wei, arXiv:cond-mat/0403409), while its gaps are usually too narrow, and its spin splittings have had only one test against measurement (Sakano et al., arXiv:1205.3005)."}, "notes": ["The bands, and so the gap, were made self-consistent with spin–orbit coupling, with no atom moved.", "The crystal has an inversion, which with time reversal keeps every level twofold, so no band's spins are split.", "Coordinates of k are in the reciprocal axes of the conventional cell.", "The remaining notes are on the crystal's structure and ground state.", "The gap in r²SCAN+rVV10 is typically 20 to 30% too narrow, by our tests."], "values": {"r²SCAN_gap_without_the_coupling_eV": 6.62, "r²SCAN_gap_with_the_coupling_eV": 6.62, "valence_top_at": "near k = (0, 0.42, 0)", "conduction_bottom_at": "Γ", "valence_spin_splitting_meV": 0, "valence_spin_splitting_coefficient_α_eV_Å": 0, "conduction_spin_splitting_meV": 0, "conduction_spin_splitting_coefficient_α_eV_Å": 0}, "structure": {"cell": {"a": 11.562, "b": 6.97, "c": 8.917, "beta": 107.25}, "sites": [["K", "4e", 0.0681, 0.1679, 0.2109], ["H", "4e", 0.261, 0.6359, 0.466], ["H", "4e", 0.4049, 0.7477, 0.543], ["C", "4e", 0.3331, 0.6698, 0.5729], ["C", "4e", 0.3836, 0.0163, 0.1518], ["O", "4e", 0.076, 0.6851, 0.5931], ["O", "4e", 0.1444, 0.5273, 0.2478], ["O", "4e", 0.1418, 0.5411, 0.9724], ["O", "4e", 0.2909, 0.7191, 0.1809], ["S", "4e", 0.153, 0.6447, 0.117], ["F", "4e", 0.2993, 0.1191, 0.1949], ["F", "4e", 0.4225, 0.1262, 0.0532], ["F", "4e", 0.4763, -0.0107, 0.2823]], "relaxed_in": "r²SCAN+rVV10", "starting_structure": "a measured one from the Crystallography Open Database"}, "ground_state": {"method": "r²SCAN+rVV10", "program": "dft", "energy_above_hull_meV_per_atom": 221, "magnetic_order": "none"}, "notes_on_the_results": {"notes": ["Without the coupling, neither edge is a threefold level that lies clear of the other bands, so no split-off energy is given.", "The remaining notes are on the crystal's structure and ground state.", "Its volume ends 5% smaller than in the measured structure from which it began. The calculation leaves out thermal and zero-point expansion."]}, "run_times": {"this_property": ["r²SCAN single point, 2 runs (52 atoms): 10 s (18 k-points) and 19 s (60 k-points) on 16 vCPUs (AMD EPYC).", "r²SCAN single point with band energies, 3 runs (52 atoms, 18 k-points): from 11 s (bands at 8 k-points) to 37 s (bands at 60 k-points) on 16 vCPUs (AMD EPYC), summing to 69 s.", "r²SCAN+SOC single point with band energies (52 atoms, 18 k-points, with a search for the band edges over many further k-points): 46 s on 16 vCPUs (AMD EPYC).", "Together these used 38 vCPU-minutes."]}}